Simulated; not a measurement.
{"formula": "Ba3ZnSb2O9", "space_group": "P-3m1", "property": "phonon spectrum", "method": {"name": "harmonic phonons by finite displacements in r²SCAN", "program": "The DFT code for the forces and phonopy 4.13 for the interpolation, with our own scripts for the force constants and sums", "known_error": "In our tests of r²SCAN on insulators without moments, the highest optical frequency at Γ, without any longitudinal shift, was typically 1.3% from the measured one (91 crystals) and the entropy at 298 K 1.2% (62), with nine in ten within about 6 and 4%, but one soft polar mode was 30% too low."}, "notes": ["The force constants are from frozen waves at 4 distinct wavevectors, on a superlattice that is at least 11 Å across.", "The LO–TO splitting is from Born charges and ε∞ found by perturbation theory with r²SCAN.", "The sums over the modes are given whether or not the crystal survives to each temperature, and leave out anharmonicity and thermal expansion.", "An instability between the calculated wavevectors could be missed, as could a weak one to a uniform strain.", "The Debye temperature is that of a Debye spectrum with the same mean frequency, and can lie far from the usual one, which rests on the sound waves.", "The dispersion's lines are in the reciprocal axes of the conventional cell, and run from Γ up to the wave that doubles the primitive cell. A point with * is interpolated, which is least sure for the lowest branches, and can make a real mode imaginary. At ζ = 0 the longitudinal modes have their shift for that direction.", "The values leave out spin–orbit coupling.", "The remaining notes are on the crystal's structure and ground state.", "The gap of an oxide of Zn, Cd, In or tetravalent Sn in r²SCAN is often half the real one."], "values": {"has_imaginary_modes": false, "highest_frequency_cm-1": 726, "optical_frequencies_at_gamma_cm-1": [100, 106, 106, 108, 108, 114, 141, 141, 141, 141, 150, 150, 164, 164, 172, 172, 174, 179, 234, 234, 243, 260, 266, 266, 282, 282, 297, 344, 344, 357, 357, 373, 406, 475, 475, 560, 560, 594, 612, 612, 705, 726], "frequencies_at_zone_boundary_cm-1": {"A": [57, 57, 74, 74, 106, 108, 108, 114, 120, 121, 121, 124, 153, 153, 153, 154, 157, 157, 184, 184, 199, 227, 227, 253, 255, 281, 281, 286, 286, 327, 327, 353, 363, 363, 406, 429, 460, 460, 576, 576, 606, 606, 686, 705, 724], "M": [84, 85, 87, 95, 97, 104, 104, 112, 118, 139, 146, 148, 154, 169, 170, 176, 184, 189, 201, 207, 209, 244, 247, 248, 250, 282, 291, 299, 323, 323, 334, 336, 349, 407, 413, 417, 464, 541, 548, 576, 607, 623, 693, 698, 717], "L": [89, 92, 95, 96, 103, 105, 111, 113, 130, 132, 143, 151, 154, 168, 171, 172, 173, 196, 207, 208, 215, 234, 237, 248, 255, 286, 291, 306, 315, 316, 331, 334, 341, 405, 412, 425, 478, 542, 560, 574, 614, 625, 670, 700, 719]}, "dispersion_cm-1": {"(ζ, 0, 0)": {"ζ = 0": [0, 0, 0, 100, 106, 106, 108, 112, 114, 141, 141, 141, 143, 150, 153, 164, 164, 172, 174, 179, 185, 234, 243, 246, 260, 266, 282, 282, 297, 344, 344, 357, 357, 373, 401, 406, 475, 480, 560, 560, 594, 612, 691, 705, 726], "ζ = 1/4*": [50, 54, 94, 96, 101, 104, 106, 111, 117, 140, 141, 146, 152, 157, 164, 167, 176, 181, 183, 195, 206, 235, 241, 252, 254, 270, 273, 297, 309, 330, 340, 352, 357, 391, 408, 409, 469, 500, 568, 573, 599, 610, 693, 701, 722], "ζ = 1/2": [84, 85, 87, 95, 97, 104, 104, 112, 118, 139, 146, 148, 154, 169, 170, 176, 184, 189, 201, 207, 209, 244, 247, 248, 250, 282, 291, 299, 323, 323, 334, 336, 349, 407, 413, 417, 464, 541, 548, 576, 607, 623, 693, 698, 717]}, "(ζ, ζ, 0)": {"ζ = 0": [0, 0, 0, 100, 106, 106, 108, 112, 114, 141, 141, 141, 143, 150, 153, 164, 164, 172, 174, 179, 185, 234, 243, 246, 260, 266, 282, 282, 297, 344, 344, 357, 357, 373, 401, 406, 475, 480, 560, 560, 594, 612, 691, 705, 726], "ζ = 1/3*": [85, 89, 89, 90, 97, 97, 114, 114, 117, 144, 144, 145, 169, 170, 170, 183, 183, 197, 198, 205, 205, 248, 254, 254, 254, 292, 292, 301, 316, 316, 337, 340, 340, 409, 409, 418, 478, 531, 531, 604, 604, 626, 693, 693, 716], "ζ = 1/2": [84, 85, 87, 95, 97, 104, 104, 112, 118, 139, 146, 148, 154, 169, 170, 176, 184, 189, 201, 207, 209, 244, 247, 248, 250, 282, 291, 299, 323, 323, 334, 336, 349, 407, 413, 417, 464, 541, 548, 576, 607, 623, 693, 698, 717]}, "(0, 0, ζ)": {"ζ = 0": [0, 0, 0, 102, 106, 106, 108, 108, 114, 141, 141, 141, 145, 150, 150, 164, 164, 172, 172, 174, 222, 234, 234, 243, 260, 266, 266, 282, 282, 344, 344, 357, 357, 364, 406, 413, 475, 475, 560, 560, 612, 612, 681, 707, 726], "ζ = 1/4*": [35, 35, 71, 90, 90, 106, 117, 117, 119, 126, 127, 127, 142, 147, 147, 162, 162, 179, 179, 189, 198, 231, 231, 250, 258, 269, 269, 287, 287, 335, 335, 358, 361, 361, 404, 423, 467, 467, 568, 568, 609, 609, 683, 706, 725], "ζ = 1/2": [57, 57, 74, 74, 106, 108, 108, 114, 120, 121, 121, 124, 153, 153, 153, 154, 157, 157, 184, 184, 199, 227, 227, 253, 255, 281, 281, 286, 286, 327, 327, 353, 363, 363, 406, 429, 460, 460, 576, 576, 606, 606, 686, 705, 724]}}, "density_of_states": {"bin_width_cm-1": 40, "percent_of_modes": [0, 2, 16, 12, 12, 8, 7, 8, 8, 1, 5, 2, 1, 2, 4, 4, 0, 5, 1]}, "mean_frequency_cm-1": 291, "mean_frequency_by_element_cm-1": {"Ba": 115, "Zn": 157, "Sb": 235, "O": 378}, "debye_temperature_of_the_mean_frequency_K": 559, "widest_gap_cm-1": 44, "branch_groups": [{"branches": 36, "range_cm-1": [0, 429], "kinetic_energy_percent": {"O": 51, "Ba": 25, "Sb": 15}}, {"branches": 6, "range_cm-1": [460, 626], "kinetic_energy_percent": {"O": 94}}, {"branches": 3, "range_cm-1": [670, 726], "kinetic_energy_percent": {"O": 96}}], "zero_point_energy_meV_per_atom": 54.2, "vibrational_free_energy_meV_per_atom": {"50 K": 54, "100 K": 52, "200 K": 40, "298 K": 19, "600 K": -83, "1000 K": -274}, "vibrational_entropy_J_per_K_mol_atoms": {"50 K": 1.7, "100 K": 6.6, "200 K": 16.3, "298 K": 24.0, "600 K": 39.6, "1000 K": 51.9}, "isochoric_heat_capacity_J_per_K_mol_atoms": {"50 K": 4.1, "100 K": 10.5, "200 K": 17.4, "298 K": 20.6, "600 K": 23.6, "1000 K": 24.4}, "isochoric_specific_heat_at_298_K_J_per_g_K": 0.357, "mean_on_site_force_constant_N_per_m": {"Ba": 121, "Zn": 104, "Sb": 532, "O": 164}, "rms_displacement_along_one_axis_at_298_K_Å": {"Ba": 0.073, "Zn": 0.079, "Sb": 0.053, "O": 0.088}, "rms_displacement_along_one_axis_at_0_K_Å": {"Ba": 0.034, "Zn": 0.042, "Sb": 0.028, "O": 0.06}, "rms_displacement_by_axis_at_298_K_Å": {"Ba": {"c": 0.073, "perpendicular to c": 0.073}, "Zn": {"c": 0.079, "perpendicular to c": 0.078}, "Sb": {"c": 0.051, "perpendicular to c": 0.054}, "O": {"c": 0.088, "perpendicular to c": 0.088}}}, "structure": {"cell": {"a": 5.778, "c": 7.109}, "sites": [["Ba", "1a", 0, 0, 0], ["Ba", "2d", "1/3", "2/3", 0.3443], ["Zn", "1b", 0, 0, 0.5], ["Sb", "2d", "1/3", "2/3", 0.828], ["O", "3e", 0.5, 0, 0], ["O", "6i", 0.1707, 0.8293, 0.6772]], "relaxed_in": "r²SCAN", "starting_structure": "a calculated one from the Open Quantum Materials Database"}, "ground_state": {"method": "r²SCAN", "program": "dft", "energy_above_hull_meV_per_atom": 0, "magnetic_order": "none"}, "notes_on_the_results": {"notes": ["The optical frequencies at Γ are without the shift of the longitudinal modes, which takes none above the highest.", "The zone's boundary is listed only where a wave doubles the cell. The softest mode there has 49% of its kinetic energy on Ba, 35% on Sb and 17% on O, and moves the atoms mostly perpendicular to c. Ba moves furthest."]}, "run_times": {"this_property": ["r²SCAN single point (15 atoms, 288 k-points): 36 s on 4 vCPUs (Intel Xeon).", "r²SCAN single point, 52 runs: from 13 s (15 atoms, 288 k-points) to 2.2 min (30 atoms, 144 k-points) on 16 vCPUs, summing to 50 min.", "r²SCAN DFPT permittivity and Born charges with their ground state (15 atoms, 135 k-points, further k-points of its own for the field's response): 87 s on 16 vCPUs (Intel Xeon).", "phonopy, phonon spectrum and thermal properties from given force constants (15 atoms): 4 s on 4 vCPUs (AMD EPYC).", "phonopy, phonon density of states from given force constants (15 atoms): 3 s on 4 vCPUs (AMD EPYC).", "phonopy, phonon dispersion from given force constants (15 atoms): 2 s on 4 vCPUs (AMD EPYC).", "Together these used 14 vCPU-hours."]}}